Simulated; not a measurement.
{"series": "Loss of NH2 from B(NH2)ₙMe₃₋ₙ as a radical, in the gas", "what_changes": "the number of NH2 ligands, n", "about": "These values are gathered from the members' own records, and the series may have further members that aren't given here. A pair of members is compared in the methods that have both. The methods disagree on it if two put it in opposite orders, each by more than any stated margin, and it's otherwise too close to tell if one is within that margin. Signs are counted likewise. A percentage is null where the mean size is within the margin. Agreement between methods doesn't show that they're right.", "quantities": [{"quantity": "the reaction's enthalpy at 298 K, in kJ/mol", "methods_and_checks": ["Single points, in Gaussian bases, on PBE0-D3(BJ) structures, with shared vibrational and spin–orbit terms. CCSD(T) is in a triple-zeta basis, with MP2's correction to quadruple zeta. A member may never have been made. The check that follows covers only the members that are marked as within it. On 36 measured main-group bond enthalpies (nearly all to H, halogens or alkyls, and none of them to Ga or In), ωB97M-V is off by a mean of 10 kJ/mol (3.1%), and passes the marks that were set beforehand."], "members": [{"member": "BMe2(NH2)", "ωB97M-V": 575.2, "PBE0-D3(BJ)": 555.4, "r²SCAN-D4": 538.1, "ωB97M(2)": 576.0, "CCSD(T)": 566.7}, {"member": "BMe(NH2)2", "ωB97M-V": 539.7, "PBE0-D3(BJ)": 518.6, "r²SCAN-D4": 501.4, "ωB97M(2)": 537.9, "CCSD(T)": 528.4}, {"member": "B(NH2)3", "ωB97M-V": 527.4, "PBE0-D3(BJ)": 504.5, "r²SCAN-D4": 487.5, "ωB97M(2)": 524.6, "CCSD(T)": 516.0}], "agreement": {"margin": 4.0, "all methods": {"on_each_member's_sign": {"agree": 3, "disagree": 0}, "on_each_pair's_order": {"agree": 3, "disagree": 0}}, "PBE0-D3(BJ) against ωB97M-V": {"on_each_member's_sign": {"agree": 3, "disagree": 0}, "on_each_pair's_order": {"agree": 3, "disagree": 0}, "mean_difference": -21.3, "mean_absolute_difference_as_percent_of_the_mean_size": 3.9, "mean_absolute_difference_in_changes_between_members_as_percent_of_their_mean_size": 6.5}, "r²SCAN-D4 against ωB97M-V": {"on_each_member's_sign": {"agree": 3, "disagree": 0}, "on_each_pair's_order": {"agree": 3, "disagree": 0}, "mean_difference": -38.4, "mean_absolute_difference_as_percent_of_the_mean_size": 7.0, "mean_absolute_difference_in_changes_between_members_as_percent_of_their_mean_size": 5.9}, "ωB97M(2) against ωB97M-V": {"on_each_member's_sign": {"agree": 3, "disagree": 0}, "on_each_pair's_order": {"agree": 3, "disagree": 0}, "mean_difference": -1.27, "mean_absolute_difference_as_percent_of_the_mean_size": 0.3, "mean_absolute_difference_in_changes_between_members_as_percent_of_their_mean_size": 7.5}, "CCSD(T) against ωB97M-V": {"on_each_member's_sign": {"agree": 3, "disagree": 0}, "on_each_pair's_order": {"agree": 3, "disagree": 0}, "mean_difference": -10.4, "mean_absolute_difference_as_percent_of_the_mean_size": 1.9, "mean_absolute_difference_in_changes_between_members_as_percent_of_their_mean_size": 6.1}}}, {"quantity": "the length of the bond that breaks, in Å", "methods_and_checks": ["Relaxed in PBE0-D3(BJ), in the DFT code. On 33 measured gas-phase bond lengths, PBE0-D3(BJ) is off by a mean of 0.009 Å (0.5%), and passes the marks that were set beforehand."], "members": [{"member": "BMe2(NH2)", "PBE0-D3(BJ)": 1.399}, {"member": "BMe(NH2)2", "PBE0-D3(BJ)": 1.416}, {"member": "B(NH2)3", "PBE0-D3(BJ)": 1.426}]}]}